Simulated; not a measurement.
{"formula": "MgFeCrO4", "space_group": "P4_122", "property": "refractive index and optical absorption", "method": {"name": "r²SCAN+U by independent particles, moved to HSE06's gap, without excitons, local fields, phonons or spin–orbit coupling", "program": "dft", "known_error": "We have no test on magnets, and in our tests on 54 other crystals with direct gaps over 1.2 eV, it missed the refractive index measured below the gap by 3% on average."}, "notes": ["In a magnet one shift for all transitions is crude, and those within an ion's own shell, which colour many such crystals, are missing.", "The onsets share the error of HSE06's gap. In our tests on 44 magnetic insulators of 3d metals, HSE06 missed the measured gap, mostly an edge of absorption, by 0.7 eV on average, and was usually too wide.", "The remaining notes are on the crystal's structure and ground state.", "In our tests on oxides, the gap in r²SCAN with a U missed measured ones by 0.5 eV on average, and was about as often too wide as too narrow.", "r²SCAN+U can choose the wrong magnetic order, or give one to a crystal that really has none."], "values": {"refractive_index_at_long_wavelengths": 2.03, "electronic_permittivity": 4.12, "refractive_index_at_589_nm": 2.1, "birefringence_at_long_wavelengths": 0.0, "birefringence_at_589_nm": 0.001, "abbe_number": 18, "onset_of_direct_absorption_at_1_per_μm_eV": 3.24, "onset_above_band_gap_eV": 0.13, "onset_of_direct_absorption_at_10_per_μm_eV": 3.72, "direct_absorption_at_589_nm_per_μm": 0, "efficiency_of_an_ideal_solar_cell_0.5_μm_thick_by_direct_absorption_percent": 2.6}, "structure": {"cell": {"a": 5.94, "c": 8.41}, "sites": [["Mg", "4c", 0.2519, 0.2519, 0.375], ["Fe", "4a", 0, 0.2524, 0], ["Cr", "4b", 0.5, 0.2497, 0], ["O", "8d", 0.0214, 0.2536, 0.7584], ["O", "8d", 0.2544, 0.4797, 0.9869]], "relaxed_in": "r²SCAN+U (U = 2.5 eV on Fe and 1 eV on Cr)", "starting_structure": "a calculated one from the Open Quantum Materials Database"}, "ground_state": {"method": "r²SCAN+U", "program": "dft", "energy_above_hull_meV_per_atom": 18, "magnetic_order": "ferrimagnetic"}, "notes_on_the_results": {"notes": ["Every transition is moved up by 1.18 eV, which makes the least direct gap 3.15 eV, as in HSE06. The band gap in HSE06 is 3.11 eV, and without phonons nothing is absorbed between the two.", "The transition across r²SCAN+U's least direct gap, at M, is weak: its Kane energy 2|p|²/m is 0.06 eV, as a mean over polarisations (0.00 across c and 0.17 along c). That is summed over the 2 transitions within about 0.03 eV of the lowest. The first transition at that point whose mean Kane energy is 1 eV or more lies 1.95 eV higher.", "Some polarisation reaches 1 per μm at 3.20 eV, and at 3.28 eV all of them do, a spread of 0.08 eV. By axis, it is first reached at 3.28 eV across c and 3.20 eV along c.", "Up to 10 eV, the mean ε₂, smoothed by 0.1 eV, has peaks of 1.7 at 3.9 eV, 2.2 at 5.1 eV, 6.0 at 7.5 eV and 5.3 at 8.3 eV.", "Sunlight (AM1.5G) offers 1.3 mA/cm² above the band gap of 3.11 eV, of which a film 500 nm thick on a mirror, with no reflection at its front, absorbs 1.0. With only the radiative loss of a perfect absorber with that gap, a film's efficiency would be 2.6%."]}, "run_times": {"this_property": ["HSE06 single point (28 atoms, 32 k-points, spin-polarised): 65 s on 16 vCPUs (AMD EPYC).", "r²SCAN+U single point with independent-particle optics (28 atoms, 150 k-points, 75-point k-mesh for the optics, 243 bands, k·p interpolation between the k-points, spin-polarised): 75 s on 16 vCPUs (AMD EPYC).", "r²SCAN+U single point with independent-particle optics (28 atoms, 150 k-points, 1 k-point for the optics, 78 empty bands, spin-polarised): 78 s on 16 vCPUs (AMD EPYC).", "Together these used 58 vCPU-minutes."]}}